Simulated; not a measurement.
{"formula": "CdBe2Se3", "space_group": "Fdd2", "property": "phonon spectrum", "method": {"name": "harmonic phonons by finite displacements in r²SCAN", "program": "The DFT code for the forces and phonopy 4.13 for the interpolation, with our own scripts for the force constants and sums", "known_error": "In our tests of r²SCAN on insulators without moments, the highest optical frequency at Γ, without any longitudinal shift, was typically 1.3% from the measured one (91 crystals) and the entropy at 298 K 1.2% (62), with nine in ten within about 6 and 4%, but one soft polar mode was 30% too low."}, "notes": ["The force constants are from frozen waves at 5 distinct wavevectors, on a superlattice that is at least 13 Å across.", "The LO–TO splitting is from Born charges and ε∞ found by perturbation theory with r²SCAN.", "The optical frequencies at Γ are without the shift of the longitudinal modes.", "The sums over the modes are given whether or not the crystal survives to each temperature, and leave out anharmonicity and thermal expansion.", "An instability between the calculated wavevectors could be missed, as could a weak one to a uniform strain.", "The Debye temperature is that of a Debye spectrum with the same mean frequency, and can lie far from the usual one, which rests on the sound waves.", "The dispersion's lines are in the reciprocal axes of the conventional cell, and run from Γ up to the wave that doubles the primitive cell. A point with * is interpolated, which is least sure for the lowest branches, and can make a real mode imaginary. At ζ = 0 the longitudinal modes have their shift for that direction.", "Wavevectors q are in the reciprocal axes of the conventional cell. After ≡ comes the shortest equivalent one.", "The remaining notes are on the crystal's structure and ground state.", "The gap in r²SCAN is typically 20 to 30% too narrow, by our tests."], "structure": {"cell": {"a": 7.817, "b": 23.376, "c": 10.769}, "sites": [["Cd", "16b", 0.0056, 0.172, 0], ["Be", "8a", 0, 0, 0.0007], ["Be", "8a", 0, 0, 0.4989], ["Be", "16b", 0.0016, 0.1649, 0.4972], ["Se", "16b", 0.0033, 0.2635, 0.1389], ["Se", "16b", 0.0268, 0.4243, 0.6218], ["Se", "16b", 0.0283, 0.082, 0.6102]], "relaxed_in": "r²SCAN", "starting_structure": "a calculated one from the Alexandria database"}, "values": {"has_imaginary_modes": false, "highest_frequency_cm-1": 536, "optical_frequencies_at_gamma_cm-1": [52, 52, 55, 58, 65, 65, 68, 71, 79, 87, 87, 90, 100, 111, 111, 114, 122, 128, 140, 140, 141, 152, 154, 154, 170, 177, 180, 182, 185, 185, 186, 190, 194, 198, 199, 200, 202, 203, 206, 210, 210, 213, 214, 214, 214, 360, 362, 382, 385, 389, 402, 409, 414, 428, 434, 439, 448, 456, 469, 474, 476, 479, 484, 494, 496, 504, 509, 524, 531], "highest_longitudinal_frequency_at_gamma_cm-1": 536, "frequencies_at_zone_boundary_cm-1": {"q = (0, 1, 0)": [31, 31, 40, 40, 55, 55, 58, 58, 66, 66, 71, 71, 85, 85, 98, 98, 106, 106, 113, 113, 134, 134, 147, 147, 151, 151, 168, 168, 178, 178, 180, 180, 190, 190, 193, 193, 198, 198, 200, 200, 202, 202, 211, 211, 213, 213, 215, 215, 361, 361, 383, 383, 395, 395, 412, 412, 435, 435, 449, 449, 464, 464, 477, 477, 488, 488, 497, 497, 511, 511, 533, 533], "q = (1/2, 1/2, 1/2)": [47, 50, 54, 54, 60, 64, 66, 69, 71, 76, 80, 83, 93, 99, 111, 112, 118, 122, 126, 130, 134, 134, 138, 139, 144, 148, 152, 154, 169, 172, 175, 178, 180, 183, 186, 186, 190, 192, 196, 200, 204, 204, 210, 212, 216, 218, 218, 220, 368, 369, 379, 383, 386, 397, 408, 415, 422, 439, 449, 452, 462, 464, 469, 479, 492, 493, 498, 499, 502, 514, 526, 535], "q = (1, 0, 0) ≡ (0, 1, 1)": [50, 50, 54, 54, 59, 59, 65, 65, 68, 68, 75, 75, 97, 97, 106, 106, 117, 117, 125, 125, 126, 126, 139, 139, 153, 153, 155, 155, 162, 162, 179, 179, 181, 181, 196, 196, 196, 196, 200, 200, 204, 204, 208, 208, 211, 211, 214, 214, 362, 362, 381, 381, 386, 386, 414, 414, 420, 420, 439, 439, 484, 484, 488, 488, 502, 502, 506, 506, 515, 515, 533, 533], "q = (0, 0, 1)": [51, 51, 54, 54, 60, 60, 65, 65, 65, 65, 77, 77, 97, 97, 112, 112, 113, 113, 121, 121, 128, 128, 136, 136, 144, 144, 163, 163, 166, 166, 178, 178, 183, 183, 196, 196, 196, 196, 200, 200, 201, 201, 208, 208, 209, 209, 216, 216, 362, 362, 382, 382, 385, 385, 411, 411, 419, 419, 446, 446, 477, 477, 491, 491, 493, 493, 511, 511, 518, 518, 534, 534]}, "dispersion_cm-1": {"(ζ, 0, 0)": {"ζ = 0": [0, 0, 0, 52, 53, 55, 58, 65, 65, 68, 71, 79, 87, 87, 92, 100, 111, 111, 114, 122, 128, 140, 140, 141, 153, 154, 154, 170, 177, 181, 182, 185, 185, 186, 190, 199, 199, 199, 200, 202, 203, 206, 209, 210, 213, 214, 214, 214, 362, 372, 381, 385, 396, 402, 409, 421, 428, 434, 439, 456, 459, 469, 474, 478, 479, 484, 496, 504, 509, 515, 524, 536], "ζ = 1/2*": [42, 50, 54, 60, 62, 63, 68, 69, 72, 74, 81, 85, 96, 99, 108, 109, 115, 120, 120, 123, 128, 137, 138, 142, 144, 149, 155, 163, 164, 169, 175, 179, 180, 181, 185, 186, 192, 192, 197, 201, 204, 205, 210, 210, 216, 219, 219, 219, 359, 372, 382, 384, 392, 396, 413, 414, 420, 437, 446, 446, 466, 467, 472, 481, 484, 495, 495, 499, 500, 521, 523, 536], "ζ = 1": [50, 50, 54, 54, 59, 59, 65, 65, 68, 68, 75, 75, 97, 97, 106, 106, 117, 117, 125, 125, 126, 126, 139, 139, 153, 153, 155, 155, 162, 162, 179, 179, 181, 181, 196, 196, 196, 196, 200, 200, 204, 204, 208, 208, 211, 211, 214, 214, 362, 362, 381, 381, 386, 386, 414, 414, 420, 420, 439, 439, 484, 484, 488, 488, 502, 502, 506, 506, 515, 515, 533, 533]}, "(0, ζ, 0)": {"ζ = 0": [0, 0, 0, 52, 53, 55, 58, 65, 65, 68, 71, 79, 87, 88, 90, 102, 111, 111, 114, 122, 128, 140, 141, 141, 152, 154, 155, 171, 177, 181, 182, 185, 185, 186, 190, 194, 199, 199, 200, 202, 203, 209, 210, 210, 213, 214, 214, 214, 360, 363, 381, 385, 389, 403, 409, 414, 434, 439, 441, 448, 460, 474, 476, 479, 484, 485, 494, 496, 504, 524, 531, 533], "ζ = 1/2*": [16, 21, 35, 43, 52, 56, 58, 60, 64, 68, 69, 78, 85, 88, 92, 103, 107, 111, 114, 116, 127, 137, 139, 151, 152, 153, 158, 170, 177, 179, 181, 183, 187, 189, 190, 194, 197, 198, 200, 201, 204, 206, 209, 212, 212, 214, 214, 215, 361, 362, 382, 385, 391, 401, 410, 413, 434, 437, 444, 449, 461, 470, 477, 478, 486, 487, 495, 497, 506, 519, 533, 533], "ζ = 1": [31, 31, 40, 40, 55, 55, 58, 58, 66, 66, 71, 71, 85, 85, 98, 98, 106, 106, 113, 113, 134, 134, 147, 147, 151, 151, 168, 168, 178, 178, 180, 180, 190, 190, 193, 193, 198, 198, 200, 200, 202, 202, 211, 211, 213, 213, 215, 215, 361, 361, 383, 383, 395, 395, 412, 412, 435, 435, 449, 449, 464, 464, 477, 477, 488, 488, 497, 497, 511, 511, 533, 533]}, "(0, 0, ζ)": {"ζ = 0": [0, 0, 0, 52, 53, 55, 58, 65, 65, 68, 71, 79, 87, 89, 90, 100, 111, 111, 116, 122, 128, 140, 140, 141, 152, 154, 154, 170, 177, 181, 182, 185, 186, 186, 190, 194, 199, 200, 200, 202, 203, 206, 209, 210, 214, 214, 214, 218, 360, 362, 382, 385, 389, 402, 413, 414, 428, 434, 448, 456, 459, 469, 474, 476, 484, 494, 496, 500, 509, 518, 524, 531], "ζ = 1/2*": [35, 41, 50, 51, 55, 57, 61, 61, 68, 68, 73, 76, 90, 91, 99, 103, 110, 110, 119, 126, 127, 129, 140, 141, 145, 158, 159, 168, 174, 174, 181, 183, 184, 185, 191, 191, 194, 197, 199, 200, 200, 202, 209, 210, 213, 213, 215, 219, 359, 363, 379, 387, 387, 392, 409, 416, 422, 429, 449, 451, 465, 476, 483, 485, 487, 499, 500, 508, 518, 521, 523, 530], "ζ = 1": [51, 51, 54, 54, 60, 60, 65, 65, 65, 65, 77, 77, 97, 97, 112, 112, 113, 113, 121, 121, 128, 128, 136, 136, 144, 144, 163, 163, 166, 166, 178, 178, 183, 183, 196, 196, 196, 196, 200, 200, 201, 201, 208, 208, 209, 209, 216, 216, 362, 362, 382, 382, 385, 385, 411, 411, 419, 419, 446, 446, 477, 477, 491, 491, 493, 493, 511, 511, 518, 518, 534, 534]}}, "density_of_states": {"bin_width_cm-1": 40, "percent_of_modes": [1, 15, 10, 12, 18, 12, 0, 0, 0, 8, 6, 7, 10, 3]}, "mean_frequency_cm-1": 243, "mean_frequency_by_element_cm-1": {"Cd": 109, "Be": 433, "Se": 161}, "debye_temperature_of_the_mean_frequency_K": 467, "widest_gap_cm-1": 139, "branch_groups": [{"branches": 48, "range_cm-1": [0, 220], "kinetic_energy_percent": {"Se": 72, "Cd": 25}}, {"branches": 24, "range_cm-1": [359, 536], "kinetic_energy_percent": {"Be": 94}}], "zero_point_energy_meV_per_atom": 45.2, "vibrational_free_energy_meV_per_atom": {"50 K": 45, "100 K": 41, "200 K": 25, "298 K": 0, "600 K": -118, "1000 K": -331}, "vibrational_entropy_J_per_K_mol_atoms": {"50 K": 3.4, "100 K": 9.7, "200 K": 20.6, "298 K": 28.7, "600 K": 44.8, "1000 K": 57.3}, "isochoric_heat_capacity_J_per_K_mol_atoms": {"50 K": 6.1, "100 K": 12.4, "200 K": 18.9, "298 K": 21.6, "600 K": 24.0, "1000 K": 24.6}, "isochoric_specific_heat_at_298_K_J_per_g_K": 0.353, "mean_on_site_force_constant_N_per_m": {"Cd": 106, "Be": 104, "Se": 147}, "rms_displacement_along_one_axis_at_298_K_Å": {"Cd": 0.112, "Be": 0.102, "Se": 0.089}, "rms_displacement_along_one_axis_at_0_K_Å": {"Cd": 0.043, "Be": 0.071, "Se": 0.041}, "rms_displacement_by_axis_at_298_K_Å": {"Cd": {"a": 0.109, "b": 0.109, "c": 0.117}, "Be": {"a": 0.105, "b": 0.1, "c": 0.102}, "Se": {"a": 0.089, "b": 0.087, "c": 0.09}}}, "ground_state": {"method": "r²SCAN", "program": "dft", "energy_above_hull_meV_per_atom": 52, "magnetic_order": "none"}, "notes_on_the_results": {"notes": ["The zone's boundary is listed only where a wave doubles the cell. The softest mode there has 60% of its kinetic energy on Se and 36% on Cd, and moves the atoms mostly along a."]}, "run_times": {"this_property": ["r²SCAN single point (24 atoms, 4×4×4 k-mesh): 50 s on 4 vCPUs (AMD EPYC).", "r²SCAN single point, 165 runs: from 14 s (24 atoms, 4×4×4 k-mesh) to 2.8 min (48 atoms, 32 k-points) on 16 vCPUs (AMD EPYC), summing to 2.1 h.", "r²SCAN DFPT permittivity and Born charges with their ground state (24 atoms, 32 k-points, further k-points of its own for the field's response): 70 s on 16 vCPUs (AMD EPYC).", "phonopy, phonon spectrum and thermal properties from given force constants (24 atoms): 4 s on 4 vCPUs (AMD EPYC).", "phonopy, phonon density of states from given force constants (24 atoms): 5 s on 4 vCPUs (Intel Xeon).", "phonopy, phonon dispersion from given force constants (24 atoms): 2 s on 4 vCPUs (AMD EPYC).", "Together these used 34 vCPU-hours."]}}